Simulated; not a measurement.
{"formula": "NiIrAsO6", "space_group": "P-31c", "property": "Bader charges", "method": {"name": "r²SCAN+U (U = 2.4 eV on Ni), with Bader's analysis of the density", "program": "our DFT code", "known_error": "In our tests on over 100 crystals, our DFT code's and VASP's mean charges of an element differed by 0.01 e in the median, and by about 0.3 e at most, in perchlorates, where our DFT code's match a calculation with all the electrons."}, "notes": ["A Bader charge is not an oxidation state: in a salt it's usually smaller, and in an alloy it also counts how the atoms share the space.", "Our own script averages the atoms' charges, and gives any maximum of the density on a bond between two like atoms of a non-metal or metalloid to those atoms.", "Electrons between the atoms, as in an electride, count as an atom's unless the density has a maximum there.", "The values leave out spin–orbit coupling.", "The remaining notes are on the crystal's structure and ground state.", "The magnetic orders were compared without spin–orbit coupling, which is strong on Ir, and can change which is lowest.", "r²SCAN+U can choose the wrong magnetic order, or give one to a crystal that really has none."], "caution": "The crystal's structure or ground state is in some doubt; see the notes after the results.", "values": {"mean_charges_e": {"Ni": 1.44, "Ir": 2.04, "As": 2.81, "O": -1.05}, "mean_basin_volumes_Å3": {"Ni": 9.2, "Ir": 11.3, "As": 6.0, "O": 11.0}}, "structure": {"cell": {"a": 4.964, "c": 8.649}, "sites": [["Ni", "2b", 0, 0, 0], ["Ir", "2c", "1/3", "2/3", 0.25], ["As", "2d", "2/3", "1/3", 0.25], ["O", "12i", 0.0166, 0.3611, 0.6334]], "relaxed_in": "r²SCAN+U (U = 2.4 eV on Ni)", "starting_structure": "a calculated one from the Alexandria database"}, "ground_state": {"method": "r²SCAN+U", "program": "our DFT code", "energy_above_hull_meV_per_atom": 77, "magnetic_order": "ferrimagnetic"}, "notes_on_the_results": {"notes": ["The remaining notes are on the crystal's structure and ground state.", "The Ir ions lie on a symmetry axis and, by a rough count from the net moment, may have their d level partly filled, and no run started from a Jahn–Teller distortion that alternates from ion to ion. So r²SCAN+U could have missed a gap that needs such a distortion, or an order of the orbitals or charges.", "The crystal comes out as a metal with its U, which suits insulators: a U favours moments, and an order of charges or orbitals that would open a gap can be missed.", "Spin–orbit coupling takes the ground state's density of states at the Fermi level from 0.14 to 0.11 per eV per atom."]}, "run_times": {"this_property": ["Our DFT code, r²SCAN+U single point with Bader charges (18 atoms, 600 k-points, spin-polarised): 35 s on 16 vCPUs (AMD EPYC)."]}}